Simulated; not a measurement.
{"formula": "Cu5Ga", "space_group": "C2/m", "property": "optical response and colour of a metal", "method": {"name": "r²SCAN", "program": "dft", "known_error": "In our tests on 21 metals, its reflectance near 633 nm missed the measured one by 4 percentage points in the median, but by 19 to 28 in copper, TiN and AuAl₂, and in an earlier test by 38 in VN."}, "notes": ["The spectrum is that of independent particles, without local fields or spin–orbit coupling. The free electrons' damping isn't calculated, but taken as 0.1 eV. The transitions between bands are smeared by 0.1 eV, and their lifetimes, which would smooth peaks and dips, are left out.", "A reflectance is a flat surface's at normal incidence, and the colour is that of its mirror reflection in daylight. They and ε are means over polarisations. The film is free-standing and has that mean ε, and the sunlight is AM1.5G. The sphere is far smaller than the wavelength, and a value for a range is a mean over photon energy.", "r²SCAN puts the filled d bands of Cu too high, so any transitions from them begin too low, in a true metal by some tenths of an eV.", "The lowest plasmon is taken as the first energy at which ε₁ rises through zero with an ε₂ under 2, or under 5 if that zero is sharp. The strongest peak of energy loss can lie far higher. Over 8 eV ε₁ often grazes zero, so the plasmon can be many eV wide, and another zero could have counted. Its energy hasn't been tested against measurement."], "structure": {"cell": {"a": 8.12, "b": 3.649, "c": 5.113, "beta": 109.33}, "sites": [["Cu", "2a", 0, 0, 0], ["Cu", "4i", 0.3322, 0, 0.6701], ["Cu", "4i", 0.3339, 0, 0.1639], ["Ga", "2c", 0, 0, 0.5]], "relaxed_in": "r²SCAN", "starting_structure": "a calculated one from the Alexandria database"}, "values": {"unscreened_plasma_energy_of_free_electrons_eV": 8.63, "least_unscreened_plasma_energy_over_polarisations_eV": 8.44, "polarisation_of_plasmon_and_onset": "none, as they are those of the mean ε", "lowest_plasmon_eV": 11.91, "interband_onset_eV": null, "reflectance_percent": {"450 nm": 48, "550 nm": 64, "633 nm": 86, "650 nm": 89}, "permittivity_at_633_nm": {"ε1": -13, "ε2": 3.9}, "interband_ε2": {"0.5 eV": 53, "0.75 eV": 23, "1 eV": 9.0, "1.25 eV": 4.7, "1.5 eV": 3.2, "2 eV": 3.1, "3 eV": 9.9, "5 eV": 6.7}, "plasmonic_quality_−ε1/ε2_at_633_nm": 3.3, "colour_CIELAB": {"L*": 85, "a*": 10, "b*": 17, "C*": 20}, "sunlight_absorbed_by_an_opaque_piece_percent": 19, "daylight_through_a_10_nm_film_percent": 49, "width_of_hyperbolic_range_eV": 0.0, "absorption_of_a_small_sphere_in_water_um2_per_um3": {"400 to 700 nm": 26, "700 to 1350 nm": 0.88}, "mean_interband_ε2_from_800_to_2500_nm": 15}, "ground_state": {"method": "r²SCAN", "program": "dft", "energy_above_hull_meV_per_atom": 7, "magnetic_order": "none"}, "notes_on_the_results": {"notes": ["The free electrons' plasma energy is 8.63 eV (8.8 along b, 8.7 nearly perpendicular to the bc plane and 8.4 at 7° from c). With the transitions between bands, the lowest plasmon lies at 11.91 eV, where the mean ε₁ rises through zero and ε₂, with the free electrons' part, is 1.7.", "Up to 8 eV, the mean ε₂ of the transitions between bands has a local peak of 9.9 at 3.0 eV. It is already over 1 at 0.3 eV, the lowest energy that is looked at, so no onset is given. A clear window, in which it stays under 1 just above the plasmon, is looked for only where the plasmon lies under 5 eV.", "At 633 nm, depending on the polarisation, the reflectance runs from 85 to 87%, a contrast of 3 points by the unrounded values.", "Between 0.5 and 5 eV, a small sphere of it in water absorbs with its most prominent peak at 2.38 eV, where its cross-section for each volume is 36 μm² per μm³ and ε is −4.4 + 6.4i for the polarisation that absorbs most. By 5 eV that cross-section has risen further, to 70. The sphere's plasmon needs ε₁ near −3.5 and a small ε₂.", "The remaining notes are on the crystal's structure and ground state.", "The crystal lies 7 meV per atom above another structure of this formula, one built by analogy with a form of Cu₅Al, in space group P-62m."]}, "run_times": {"this_property": ["r²SCAN single point with independent-particle optics (6 atoms, 972 k-points, 80 bands, k·p interpolation between the k-points): 2.4 min on 4 vCPUs (Intel Xeon)."]}}